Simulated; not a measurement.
{"formula": "Cr3Se3S", "space_group": "Cm", "property": "electric field gradients and quadrupole couplings", "method": {"name": "r²SCAN", "program": "dft", "known_error": "In our tests on 74 crystals, none a known magnet or with a U, 83 quadrupole couplings lay typically 10% from the measured ones, but small ones can be far off, and in four salts with nearly degenerate d orbitals Fe's Mössbauer splittings were mostly 1.6 to 3 times too large."}, "notes": ["The gradients are for atoms at rest. Vzz is the tensor's principal value of largest size. A coupling is the size of eQVzz/h, for the isotope's tabulated quadrupole moment Q (Stone, IAEA, INDC(NDS)-0833, 2021). A site's number counts its element's sites in the structure's order.", "The gradients are those of the magnetic state, whose order, uneven filling of the orbitals or slight distortion can give a site a gradient or an asymmetry that the structure's symmetry forbids. Where it makes a site's atoms differ, the largest is given. An NQR line leaves out the hyperfine field of that order, which would split it.", "The remaining notes are on the crystal's structure and ground state.", "Without a U, r²SCAN can turn an insulating sulfide or selenide with moments into a metal, as r²SCAN did GaV₄S₈ in our tests, though most such metals had no gap in HSE06 either.", "r²SCAN can give a metal moments that are too large, or that the real one lacks, and can choose the wrong order.", "r²SCAN's large moments on Cr made several metals' volumes over 5% too large in our tests."], "values": {"sites": {"Cr1": {"Vzz_1e21_V_per_m2": 0.39, "asymmetry": 0.35, "isotope": "53Cr", "quadrupole_coupling_size_MHz": 1.42, "highest_NQR_line_MHz": 0.723}, "Cr2": {"Vzz_1e21_V_per_m2": -1.62, "asymmetry": 0.41, "isotope": "53Cr", "quadrupole_coupling_size_MHz": 5.87, "highest_NQR_line_MHz": 3.02}, "Cr3": {"Vzz_1e21_V_per_m2": 0.66, "asymmetry": 0.1, "isotope": "53Cr", "quadrupole_coupling_size_MHz": 2.39, "highest_NQR_line_MHz": 1.2}, "Se1": {"Vzz_1e21_V_per_m2": 4.67, "asymmetry": 0.2}, "Se2": {"Vzz_1e21_V_per_m2": -6.33, "asymmetry": 0.27}, "Se3": {"Vzz_1e21_V_per_m2": -5.03, "asymmetry": 0.46}, "S": {"Vzz_1e21_V_per_m2": 2.32, "asymmetry": 0.26, "Vzz_axis": "towards a neighbouring Cr", "isotope": "33S", "quadrupole_coupling_size_MHz": 3.89, "highest_NQR_line_MHz": 1.96}}}, "structure": {"cell": {"a": 13.402, "b": 3.64, "c": 6.325, "beta": 118.24}, "sites": [["Cr", "2a", 0, 0, 0], ["Cr", "2a", 0.2598, 0, 0.2529], ["Cr", "2a", 0.5256, 0, 0.4799], ["Se", "2a", 0.3819, 0, 0.0349], ["Se", "2a", 0.629, 0, 0.9499], ["Se", "2a", 0.8968, 0, 0.5365], ["S", "2a", 0.1278, 0, 0.4224]], "relaxed_in": "r²SCAN", "starting_structure": "a guess, made by putting other elements into another crystal's structure, and relaxing or resizing it with learned potentials"}, "ground_state": {"method": "r²SCAN", "program": "dft", "energy_above_hull_meV_per_atom": 3, "magnetic_order": "ferromagnetic"}, "notes_on_the_results": {"notes": ["By Löwdin's projections, S's p orbital along the axis of Vzz holds 1.55 electrons, and the two across it 1.59 each on average. These counts move charge from anions to cations, so they compare only between sites with like neighbours, and to about 0.03 electron. In our tests an imbalance of under 0.2 electron followed the gradient poorly.", "At Cr1, Cr2, Cr3, Se1, Se2 and Se3, a coarser mesh of k-points may change the gradient by up to a quarter, or by 0.04 × 10²¹ V/m² where it is small."]}, "run_times": {"this_property": ["r²SCAN single point with electric field gradients, 2 runs (7 atoms, spin-polarised): 95 s (1,500 k-points) and 3.0 min (3,000 k-points) on 16 vCPUs (AMD EPYC).", "r²SCAN single point (7 atoms, 768 k-points, spin-polarised): 61 s on 16 vCPUs (AMD EPYC).", "Together these used 90 vCPU-minutes."]}}